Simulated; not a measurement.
{"formula": "PbZrO3", "space_group": "Cm", "property": "point defect", "of": {"defect": "O vacancy", "site_is_one_of": [["O", "2a", 0.1613, 0, 0.5526], ["O", "2a", 0.7129, 0, 0.5795], ["O", "4b", 0.1873, 0.233, 0.0392], ["O", "4b", 0.4516, 0.2193, 0.5635]]}, "method": {"name": "r²SCAN supercell at one k-point, searched from several starting structures in PBEsol, corrected for its size, and set against HSE06's band edges", "program": "VASP 6.6.1, with our DFT code for the band edges and the permittivity, and pydefect 0.10.1 for the correction", "known_error": "Seven anion vacancies' levels were 0.6 eV from measured ones on average; formation energies were 0.5 eV off for Schottky and Frenkel pairs, nearly all in halides, and a like calculation of neutral oxygen vacancies was 0.8 eV off."}, "notes": ["The band edges are HSE06's, by our DFT code, 3.7 eV apart. Aligned by the mean electrostatic potential, HSE06's valence-band top lies 0.44 eV below r²SCAN's, and its conduction-band bottom 0.14 eV above r²SCAN's, whose gap is 3.08 eV with the supercell's settings. These values leave out spin–orbit coupling, which narrows the ground state's gap by 0.26 eV. Unless it is said below, a deep level stays put while those edges move, so its depth changes by that edge's shift.", "The remaining notes are on the crystal's structure and ground state.", "The gap in r²SCAN is typically 20 to 30% too narrow, by our tests.", "With spin–orbit coupling a gap in r²SCAN is usually too narrow, so it needn't be nearer the real one than the gap without."], "caution": "Some of these results are doubtful; see the notes after them.", "structure": {"cell": {"a": 8.39, "b": 8.267, "c": 4.203, "beta": 90.6}, "sites": [["Pb", "2a", 0, 0, 0], ["Pb", "2a", 0.4837, 0, 0.9485], ["Zr", "4b", 0.2133, 0.2505, 0.5209], ["O", "2a", 0.1613, 0, 0.5526], ["O", "2a", 0.7129, 0, 0.5795], ["O", "4b", 0.1873, 0.233, 0.0392], ["O", "4b", 0.4516, 0.2193, 0.5635]], "relaxed_in": "r²SCAN", "starting_structure": "a calculated one from the Materials Project"}, "values": {"stable_charges": null, "transition_levels": null, "formation_energy_with_fermi_level_at_valence_band_top_eV": null, "formation_energy_with_fermi_level_in_mid_gap_eV": null}, "ground_state": {"method": "r²SCAN", "program": "our DFT code", "energy_above_hull_meV_per_atom": 38, "magnetic_order": "none"}, "notes_on_the_results": {"notes": ["Charges from +2 to 0 were calculated, in a supercell of 80 atoms whose images lie 11.8 Å apart. There, at one mean-value k-point, away from Γ, VASP relaxed eight defect structures with PBEsol, and then, with r²SCAN, the best at each charge that the defect held. A relaxation stops, often at its first step in the second functional, once it is predicted to gain under 4 meV more in the first or 8 meV in the second, and that gain is counted. One that runs out of steps may have up to 50 meV left. The size correction (after Kumagai and Oba) uses a static permittivity taken as 31 to over 200 by axis. In our DFT code's perturbation theory with r²SCAN a polar vibration is too near zero in frequency to fix the permittivity, and that vibration is taken as real and very soft. Of the four sites that O has, only three were calculated.", "The defect's levels aren't settled, since the perfect crystal itself gains by the distortion that the defect sets off.", "What follows is what came out all the same, and none of it is settled. Started from the distortion around one of the defect's states, the perfect supercell falls by 0.23 eV in PBEsol, and each state's energy may hold a gain of that kind. As the Fermi level rises through the gap, the defect's charge goes from +2 to 0. (+2/0) lies 2.75 eV above the valence-band top and 0.91 eV below the conduction-band bottom. It takes more than one electron at once, but there the charge +1 lies 0.01 eV higher with its electron self-trapped (and its self-interaction taken out), so near that a negative U isn't shown.", "At a charge of +2, its 2 nearest Zr (at first 2.12 Å away) move about 0.15 Å outwards, and its nearest Pb (at first 2.33 Å away) moves about 0.2 Å outwards. At a charge of 0, its 2 nearest Zr (at first 2.12 Å away) move about 0.15 Å outwards, and its nearest Pb (at first 2.33 Å away) moves about 0.25 Å inwards.", "Formation energy, not settled: 0.74 eV with the Fermi level in mid-gap (−2.92 eV at the valence-band top and 2.59 eV at the conduction-band bottom), under the conditions of growth that favour the defect most, with a chemical potential, counted from the element at 0 K, of −2.50 eV for O, in equilibrium with elemental Pb and solid PbO from the Materials Project. Under the conditions that favour it least, it costs 1.40 eV more. Where the energy is below zero, the defect would form until it had moved the Fermi level. These energies put the crystal 38 meV per atom above its competing phases of other formulas, so it is taken as level with them, which narrows the chemical potentials' range or fixes them.", "At a charge of +1 the defect can capture a hole from the valence-band top, which frees 2.76 eV. Its luminescence isn't settled, since its levels aren't, so these numbers are only for information. The atoms then move, by 6.7 amu^½ Å in mass-weighted distance, and give 1.11 eV to phonons, so the emission peaks at 1.65 eV. Of that relaxation, 0.27 eV is the correction for the cell's size, mostly for the ions' polarisation beyond it. The motion and its forces are only those within the cell. By the forces that set off that motion, the phonons' mean energy is 37 meV, and so the Huang–Rhys factor is 30. That makes the band 0.48 eV wide at half its height in the cold, and 0.61 eV at 300 K. The two states' parabolas cross 0.61 eV up, which is the classical barrier to capture without light. Any error in HSE06's gap passes into these energies. This capture is at the level (+2/+1), 2.76 eV above the valence-band top and 0.90 eV below the conduction-band bottom. That isn't among the levels above, since the state at a charge of +1 misses being stable by 0.01 eV where it comes nearest. In that state the electron traps itself. 26% of its orbital is on one Pb, with 10% on another Pb and 13% in all on two O nearby. The first Pb's 3 bonds to O, of 2.43 to 2.56 Å, lengthen by between 0.01 and 0.10 Å. The Pb moves 0.32 Å relative to those neighbours.", "It didn't settle on every site, so a lower one may have been missed. No run was made at a negative charge, since the search stops where PBEsol shows no level of the defect's own for more electrons, so such a state isn't ruled out.", "Another form of this crystal is 4 meV per atom lower, so this one may be unstable to a distortion that this supercell can't hold.", "The remaining notes are on the crystal's structure and ground state.", "The crystal's relaxation began in space group Pm with 20 atoms in the primitive cell, and ended within 0.03 Å of the higher symmetry of space group Cm."]}, "run_times": {"this_property": ["Our DFT code, r²SCAN single point (10 atoms, 64 k-points): 8 s on 4 vCPUs (Intel Xeon).", "Our DFT code, HSE06 single point with band energies (10 atoms, 45 k-points, bands at 5 k-points): 68 s on 16 vCPUs (Intel Xeon).", "Our DFT code, r²SCAN single point with band energies (10 atoms, 128 k-points, bands at 4 k-points): 9 s on 4 vCPUs (Intel Xeon).", "Our DFT code, r²SCAN DFPT Γ-point phonons, permittivity and Born charges with their ground state (10 atoms, 64 k-points, further k-points of its own for the field's response): 25 s on 16 vCPUs (AMD EPYC).", "Our DFT code, r²SCAN DFPT Γ-point phonons with their ground state (10 atoms, 216 k-points): 41 s on 16 vCPUs (AMD EPYC).", "pydefect, finite-size charge corrections, 14 runs: 2 to 5 s each on 4 vCPUs, summing to 42 s.", "Its runs, timed or not, include those on the perfect crystal, and any on an element, but not those behind its hull of competing phases."]}}